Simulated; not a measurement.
{"formula": "Na2MnGa2O6", "space_group": "C2/m", "property": "Bader charges", "method": {"name": "r²SCAN+U (U = 1.7 eV on Mn), with Bader's analysis of the density", "program": "our DFT code", "known_error": "In our tests on over 100 crystals, our DFT code's and VASP's mean charges of an element differed by 0.01 e in the median, and by about 0.3 e at most, in perchlorates, where our DFT code's match a calculation with all the electrons."}, "notes": ["A Bader charge is not an oxidation state: in a salt it's usually smaller, and in an alloy it also counts how the atoms share the space.", "Our own script averages the atoms' charges, and gives any maximum of the density on a bond between two like atoms of a non-metal or metalloid to those atoms.", "The remaining notes are on the crystal's structure and ground state.", "In our tests on oxides, the gap in r²SCAN with a U missed measured ones by 0.5 eV on average, and was about as often too wide as too narrow.", "r²SCAN+U can choose the wrong magnetic order, or give one to a crystal that really has none."], "structure": {"cell": {"a": 5.077, "b": 8.723, "c": 5.696, "beta": 107.34}, "sites": [["Na", "4g", 0, 0.1679, 0], ["Mn", "2c", 0, 0, 0.5], ["Ga", "4h", 0, 0.3347, 0.5], ["O", "4i", 0.2571, 0, 0.3134], ["O", "8j", 0.2216, 0.1633, 0.6887]], "relaxed_in": "r²SCAN+U (U = 1.7 eV on Mn)", "starting_structure": "a calculated one from the Alexandria database"}, "values": {"mean_charges_e": {"Na": 0.88, "Mn": 1.99, "Ga": 1.96, "O": -1.28}, "mean_basin_volumes_Å3": {"Na": 8.1, "Mn": 6.7, "Ga": 7.1, "O": 13.9}}, "ground_state": {"method": "r²SCAN+U", "program": "our DFT code", "energy_above_hull_meV_per_atom": 2, "magnetic_order": "antiferromagnetic"}, "run_times": {"this_property": ["Our DFT code, r²SCAN+U single point with Bader charges (22 atoms, 180 k-points, spin-polarised): 41 s on 16 vCPUs (Intel Xeon)."]}}